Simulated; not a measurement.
{"formula": "Ta1.5Nb0.5Se3", "space_group": "P2_1/m", "property": "random alloy", "of": {"alloy": "(Ta1-xNbx)2Se3", "x": 0.25}, "method": {"name": "r²SCAN on a special quasirandom cell of 60 atoms, at 0 K and without the entropy of mixing", "program": "The DFT code, and icet 4.0 for the arrangement", "known_error": "We have no test on such alloys, and in our tests on eight alloys of two metals, the mixing energy missed the measured or fitted one by 17 meV per atom on average, and by 48 in Cu–Au."}, "notes": ["Neither end member was found to have moments, and the cell was calculated without spin.", "Nb is spread evenly over 2 kinds of site, though real atoms may prefer one.", "The formation energy is relative to bcc Ta, bcc Nb and trigonal Se."], "structure": {"cell": {"a": 6.569, "b": 3.461, "c": 9.323, "beta": 104.21}, "sites": [[{"Ta": 0.75, "Nb": 0.25}, "2e", 0.1152, 0.25, 0.136], [{"Ta": 0.75, "Nb": 0.25}, "2e", 0.3226, 0.25, 0.5023], ["Se", "2e", 0.5244, 0.25, 0.2974], ["Se", "2e", 0.7327, 0.25, 0.0119], ["Se", "2e", 0.968, 0.25, 0.6566]], "relaxed_in": "r²SCAN", "starting_structure": "one between the relaxed Ta2Se3 and Nb2Se3, both begun in the structure of Ta2Se3, which is a calculated one from the Materials Project"}, "values": {"mixing_energy_meV_per_atom": -8.9, "interaction_parameter_eV_per_shared_site": -0.119, "formation_energy_eV_per_atom": -0.899, "density_g_per_cm3": 8.97, "volume_Å3_per_atom": 20.55, "volume_above_vegards_law_percent": 0.6}, "ground_state": {"method": "r²SCAN", "program": "dft", "energy_above_hull_meV_per_atom": 17}, "notes_on_the_results": {"notes": ["By a learned potential, Ta2Se3 would distort in this structure and gain 9 meV per atom. Its energy and volume leave that out, while the alloy's cell was free to distort, so the mixing energy may be too low, and the departure from Vegard's law may be the distortion's.", "By a learned potential, Nb2Se3 would distort in this structure and gain 7 meV per atom. Its energy and volume leave that out, while the alloy's cell was free to distort, so the mixing energy may be too low, and the departure from Vegard's law may be the distortion's.", "Among measured and predicted phases the hull is of Ta7Se12 (C2/m), Ta3Se4 (P6_3/m) and Nb3Se4 (P6_3/m), and lies 26 meV per atom below the end members in this structure, from which the mixing energy is taken.", "The mixing energy takes the end members on the cell's own k-points, and would be −9.1 meV per atom with them on their usual meshes. In our tests on small cells of metals, the k-points left errors of up to 4 meV per atom in the mixing energy.", "The structure is the supercell's average, in Ta2Se3's symmetry, and the atoms lie up to 0.26 Å from its sites. A learned potential took the relaxation's first steps, and DFT finished it."]}, "run_times": {"this_property": ["r²SCAN single point, 4 runs (10 atoms): from 12 s (150 k-points, light settings) to 16 s (48 k-points, spin-polarised) on 4 vCPUs (AMD EPYC), summing to 55 s.", "r²SCAN single point, 9 runs: from 7 s (10 atoms, 150 k-points, spin-polarised, light settings) to 16 s (20 atoms, 90 k-points, spin-polarised, light settings) on 16 vCPUs (AMD EPYC), summing to 99 s.", "r²SCAN relaxation (10 atoms, 180 k-points, 6 steps): 14 s on 16 vCPUs (AMD EPYC).", "r²SCAN single point with band energies (10 atoms, 210 k-points, bands at 324 k-points): 17 s on 16 vCPUs (AMD EPYC).", "r²SCAN single point with density of states (10 atoms, 108 k-points, 864-point k-mesh for the density of states): 8 s on 16 vCPUs (AMD EPYC).", "r²SCAN+SOC single point with density of states (10 atoms, 108 k-points, 864-point k-mesh for the density of states): 45 s on 16 vCPUs (AMD EPYC).", "The learned potential PET-MAD, first guess at the structure, which DFT may not use (10 atoms): 11 s on 4 vCPUs (AMD EPYC).", "r²SCAN single point, 5 runs (10 atoms): from 10 s (150 k-points, light settings) to 15 s (180 k-points, light settings) on 4 vCPUs (AMD EPYC), summing to 62 s.", "r²SCAN single point, 12 runs: from 6 s (10 atoms, 150 k-points, spin-polarised, light settings) to 3.5 min (60 atoms, 80 k-points) on 16 vCPUs, summing to 6.5 min.", "r²SCAN relaxation, 2 runs (7 steps): 15 s (10 atoms, 180 k-points) and 4.5 min (60 atoms, 36 k-points) on 16 vCPUs (AMD EPYC).", "r²SCAN single point with band energies (10 atoms, 210 k-points, bands at 306 k-points): 16 s on 16 vCPUs (AMD EPYC).", "The learned potential PET-MAD, relaxations of the shaken end members, with the choice of their supercell, 2 runs: 93 s (60 atoms) and 95 s (100 atoms) on 4 vCPUs (AMD EPYC).", "HSE06 single point with band energies, 2 runs (10 atoms, 80 k-points, bands at 11 k-points): 35 to 37 s each on 16 vCPUs (AMD EPYC).", "icet and the learned potential PET-MAD, search for a special quasirandom structure, and its relaxation to start DFT from (60 atoms): 59 s on 4 vCPUs (AMD EPYC).", "Together these used 4.6 vCPU-hours.", "Of these, the runs added for a random alloy's supercell (methods run: r²SCAN, a learned potential, HSE06) used 4.4 vCPU-hours.", "A calculation may also rest on runs that weren't added for it.", "Its runs, timed or not, include those on its pure end members."]}}